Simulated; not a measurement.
{"formula": "NbNiSn", "space_group": "F-43m", "property": "plasma frequency and Fermi velocity", "method": {"name": "r²SCAN", "program": "The DFT code and BoltzTraP2 26.3.1", "known_error": "In our tests on 28 metals, its plasma frequencies missed the measured ones by 13% in the median and were mostly too high, most of all in the magnets Fe and FeSn, at 1.7 and 2.6 times the measured."}, "notes": ["BoltzTraP2 interpolated the bands from 145 irreducible k-points. The sums over the Fermi surface are at 300 K, without spin–orbit coupling. The plasma frequency is Drude's, unscreened. All electrons are taken to have one mean free path λ, which isn't calculated. Correlations that make electrons heavier are left out."], "caution": "The crystal's structure or ground state is in some doubt; see the notes after the results.", "values": {"plasma_frequency_eV": 3.48, "rms_fermi_velocity_1e5_m_per_s": 2.65, "resistivity_times_mean_free_path_1e-16_ohm_m2": 11.4}, "structure": {"cell": {"a": 5.974}, "sites": [["Nb", "4a", 0, 0, 0], ["Ni", "4c", 0.25, 0.25, 0.25], ["Sn", "4b", 0.5, 0.5, 0.5]], "relaxed_in": "r²SCAN", "starting_structure": "a calculated one from the Open Quantum Materials Database"}, "ground_state": {"method": "r²SCAN", "program": "dft", "energy_above_hull_meV_per_atom": 97, "magnetic_order": "none"}, "notes_on_the_results": {"notes": ["On their own k-mesh, these sums have 1.17 states per eV and atom at the Fermi level.", "The remaining notes are on the crystal's structure and ground state.", "Learned potentials relaxed some other structures of this formula and put them higher, and DFT didn't calculate them, so one may still be lower."]}, "run_times": {"this_property": ["r²SCAN single point with band energies, 3 runs (3 atoms, 9×9×9 k-mesh): from 6 s (bands at 56 k-points) to 14 s (bands at 320 k-points) on 4 vCPUs (AMD EPYC), summing to 28 s.", "BoltzTraP2, band interpolation and Boltzmann transport, 2 runs (3 atoms, 2 bands): 4 s (56 irreducible k-points) and 4 s (145 irreducible k-points) on 4 vCPUs (AMD EPYC).", "Together these used 2.4 vCPU-minutes."]}}